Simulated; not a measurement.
{"subject": "Diffusion of one Co adatom on Al(111) with Cu in a quarter of its top layer", "series": ["Adatoms on Al(111) with Cu in a quarter of its top layer, in which the adatom changes", "Co adatoms on Al(111), with a solute in a quarter of its top layer, in which the solute changes"], "substrate": "The cell has Al₆₀Cu₄ and one adatom, in 11.28 × 11.28 Å at 60°, and is 22.4 Å high. It was cut from the fcc crystal (a = 3.990 Å in r²SCAN+rVV10), with close-packed rows along x, and its lowest 32 atoms are held. The added element's arrangement is a chosen model, p(2×2), and wasn't compared with others, such as mixed, clustered or misfitted ones. The clean slab was relaxed in each semilocal method, also from one random shake, which found nothing lower by over 0.02 eV. No other reconstruction was tried, whatever the real face does.", "method": {"r²SCAN+rVV10": "Plane-wave PAW in the DFT code, with a cutoff of 510 eV (the middle of a smooth one), 3 × 3 k-points centred on Γ, Gaussian smearing of 0.15 eV extrapolated to zero, and a dipole correction. Spin is collinear, with a free moment. Each site and saddle is converged to 0.03 eV/Å on DFT's own forces, and each saddle's DFT curvature along its path is negative or nearly zero, unless a doubt says otherwise. Forces had an SCF tolerance of 1e-6 eV an atom, which is looser than the default. Each energy had the default, and the program's search for lower electronic states.", "PBEsol": "Converged in the same way at its own lattice constant (+0.6%), with a cutoff of 420 eV. r²SCAN+rVV10's points didn't give its barriers, so it had a search of its own, from those paths.", "RPBE": "Converged in the same way at its own lattice constant (+1.9%), with a cutoff of 420 eV. Its points began at r²SCAN+rVV10's, and it had no search of its own for other sites or paths.", "search": "The learned potential PET-OMat-S v1.0.0 and then PET-MAD-S v1.6.0, corrected to this case's 47 r²SCAN+rVV10 points, proposed the structures. From 9 unlike places it found 2 sites and traced 1 path between sites, and 5 exchanges with one surface atom, of which DFT followed the lowest if it came within about 0.6 eV of the hops. Every energy here is DFT's, but which sites a saddle joins, and the stability of each point in other directions, rest on that corrected potential.", "left_out": "The energies have no zero-point or thermal part, and no spin–orbit coupling. The cell is neutral, and the surface has no defects but those named."}, "known_errors": ["No measurement on a strained, capped, alloyed or partly covered metal was compared. Against 87 measured barriers on flat faces, mostly of metals, r²SCAN+rVV10's median error is 26% (0.08 eV), more often too high than too low, which misses our mark of 20%. Between cases that share an adatom or a substrate and differ by over 0.1 eV, it has the right order in 169 of 186 pairs, with a mean error of 47% of the mean difference. The measurements have errors too, and those of different laboratories sometimes differ severalfold. On the 67 that all three have, the median errors are 25% in r²SCAN+rVV10, 26% in PBEsol and 19% in RPBE.", "Against 26 measured adsorption energies of metal atoms, nearly all on metals, r²SCAN+rVV10's median error is 26% (0.53 eV; always guessing the measured median gives 15%), and it binds too strongly in 21. That misses our mark of 10%.", "A harder search from other starts, begun on another potential, was made for 24 random cases of this sort. It changed none of 31 barriers by over 0.03 eV, and 2 more had a value in only one of the searches. Rearranged structures are only met by chance, and it met one over 0.1 eV below the usual search's lowest in 1 of those cases. In one its lowest site was 1.6 eV (20%) higher.", "In 15 random cases on flat metals, two more layers with a finer k-mesh and more vacuum changed barriers by a mean of 0.01 eV (2% of their mean size) and at most 0.03 eV, and adsorption energies by a mean of 0.04 eV (1% or less of their mean size) and at most 0.14 eV. In 1 case the larger cell gave no barrier. In one more the two cells' lowest sites were unlike structures, 2.8 eV apart.", "In 11 random cases on flat metals, a wider cell changed barriers by a mean of 0.01 eV (3% of their mean size) and at most 0.07 eV, and adsorption energies by a mean of 0.04 eV (1% of their mean size) and at most 0.11 eV. In one more the two cells' lowest sites were unlike structures, 1.1 eV apart."], "meanings": "An adsorption energy is from the clean slab and the free atom, and is negative where the atom binds. A barrier for hopping is the highest saddle on the lowest route that was found from the adatom's lowest site to a copy of it, less that site's energy. A structure counts as rearranged, and not as a site, if an atom of the slab has left its place, or if the adatom lies over 2 Å below where it would touch the slab from above (by covalent radii). In an exchange the adatom takes a surface atom's place, and that atom becomes the adatom. Its barrier also counts from the lowest site.", "doubts": ["Some of these results are doubtful; see the notes after them."], "energies_eV": {"barrier for exchange with a surface atom": {"r²SCAN+rVV10": 0.081}, "adsorption energy": {"r²SCAN+rVV10": -3.005, "PBEsol": -4.178, "RPBE": -3.075}, "adsorption energy in the rearranged structure": {"r²SCAN+rVV10": -4.938}}, "not_found": ["PBEsol has no barrier for hopping in the easiest direction, as the paths that were tried lead down into a rearranged structure.", "The barrier for hopping in the easiest direction isn't given in r²SCAN+rVV10 and RPBE, as r²SCAN+rVV10's lowest route runs below the site from which it starts, by 0.50 eV on the corrected potential, so the atom may be trapped on the way. That route's top lies 0.19 and 0.49 eV above the site.", "The barrier for exchange with a surface atom isn't given in RPBE, as it begins at a second site, and the way to there is higher than its saddle."], "agreement_between_methods": ["The adsorption energy spans 1.173 eV among these 3 methods, or 34% of their mean size.", "They agree on the sign of each energy that more than one of them gives."], "rates_per_second": {"about": "At 25, 100, 250 and 400 °C, for crossing one copy of that saddle from the site that its barrier counts from, by transition-state theory with no tunnelling or recrossing. The prefactors haven't been checked against measurements, and an error of 0.1 eV in a barrier changes a rate 49-fold at 25 °C and 5.6-fold at 400 °C.", "exchange with a surface atom": {"prefactor": "6.2e12, 7.8e12, 1.1e13, 1.4e13 (assumed to be kT/h, so these rates may be tenfold off or more)", "note": "The barrier is under 3 kT from 100 °C in r²SCAN+rVV10. The motion is then no longer by separate hops, and the rate is only a scale.", "r²SCAN+rVV10": "2.7e11, 6.3e11, 1.8e12, 3.5e12"}}, "routes_in_r²SCAN+rVV10": {"barrier for exchange with a surface atom": "On the corrected potential the Cu atom that is pushed out ends 6.5 Å from where the adatom was."}, "sites_and_saddles_in_r²SCAN+rVV10": {"lowest site": {"place": "an fcc hollow (above no atom of the second layer)", "nearest_neighbours_A": "1 Al at 2.39, 2 Al at 2.40", "height_over_the_clean_slab's_outermost_atom_A": 1.76, "most_displaced_atom_of_the_slab": "Cu, by 0.14 Å", "adatom's_Hirshfeld_moment_muB": 1.91, "cell's_moment_muB": 1.94, "change_in_the_work_function_eV": -0.2, "atoms_around_the_adatom_A": "Co 0.00 0.00 0.00; Al -1.46 -0.84 -1.70; Al 1.50 -0.81 -1.68; Al 0.05 1.70 -1.68; Cu -2.80 1.67 -2.01; Cu 0.05 -3.27 -2.01; Cu 2.99 1.73 -2.03"}, "saddle of the hop, whose barrier isn't given": {"energy_over_the_lowest_site_eV": 0.191, "place": "0.4 Å from an fcc hollow (above no atom of the second layer)", "nearest_neighbours_A": "2 Al at 2.30, 1 Cu at 2.59", "height_over_the_clean_slab's_outermost_atom_A": 1.36, "most_displaced_atom_of_the_slab": "Al, by 0.40 Å", "adatom's_Hirshfeld_moment_muB": 1.77, "cell's_moment_muB": 1.75, "change_in_the_work_function_eV": -0.08, "adatom's_rough_share_of_the_motion_along_the_path": 0.55, "atoms_around_the_adatom_A": "Co 0.00 0.00 0.00; Al -1.38 -1.24 -1.36; Al 0.36 1.82 -1.36; Cu 1.82 -1.06 -1.52; Al -2.31 1.32 -1.14; Al 3.18 1.41 -1.34; Al 0.37 -3.47 -1.35; Al -1.07 0.61 -3.59; Al 1.72 0.62 -3.58; Al 0.32 -1.81 -3.58"}, "saddle of the exchange": {"energy_over_the_lowest_site_eV": 0.081, "nearest_neighbours_A": "2 Al at 2.28, 1 Al at 2.58, 1 Cu at 2.72", "height_over_the_clean_slab's_outermost_atom_A": 1.44, "most_displaced_atom_of_the_slab": "Al, by 0.36 Å", "adatom's_Hirshfeld_moment_muB": 1.72, "cell's_moment_muB": 1.74, "change_in_the_work_function_eV": -0.13, "adatom's_rough_share_of_the_motion_along_the_path": 0.58, "atoms_around_the_adatom_A": "Co 0.00 0.00 0.00; Al 1.73 0.14 -1.47; Al -1.73 0.15 -1.47; Al 0.01 2.29 -1.18; Cu -0.01 -2.21 -1.59; Al 0.00 -0.69 -3.64; Al -2.90 -2.41 -1.43; Al 2.90 -2.41 -1.43"}, "end of the exchange": {"nearest_neighbours_A": "1 Al at 2.46, 1 Al at 2.51, 1 Al at 2.52, 2 Al at 2.69, 1 Al at 2.79, 1 Al at 2.80, 2 Al at 2.83", "height_over_the_clean_slab's_outermost_atom_A": -0.36, "most_displaced_atom_of_the_slab": "Cu, by 3.84 Å, with its neighbours 1 Al at 2.37, 2 Al at 2.39 Å", "place": "in the place of the atom that it pushed out", "adatom's_Hirshfeld_moment_muB": 1.15, "cell's_moment_muB": 1.24, "change_in_the_work_function_eV": -0.08, "atoms_around_the_adatom_A": "Co 0.00 0.00 0.00; Al 1.31 -0.76 -1.94; Al -0.09 1.65 -1.90; Al -1.47 -0.75 -1.90; Al 2.67 0.05 0.33; Al 1.29 -2.34 0.33; Al 1.34 2.43 0.33; Al -1.44 -2.38 0.33; Al -2.80 -0.01 0.43; Al -1.40 2.42 0.43; Al 2.75 1.68 -1.98; Al -0.08 -3.22 -1.98; Al -2.91 1.68 -1.86; Cu -2.91 1.68 2.11"}, "other site 1": {"energy_over_the_lowest_site_eV": 0.01, "place": "an hcp hollow (above an atom of the second layer)", "nearest_neighbours_A": "3 Al at 2.30", "height_over_the_clean_slab's_outermost_atom_A": 1.62, "most_displaced_atom_of_the_slab": "Cu, by 0.15 Å", "adatom's_Hirshfeld_moment_muB": 1.39, "cell's_moment_muB": 1.47, "change_in_the_work_function_eV": -0.16, "atoms_around_the_adatom_A": "Co 0.00 0.00 0.00; Al -1.49 0.85 -1.53; Al 1.49 0.86 -1.53; Al 0.00 -1.72 -1.53; Al 0.00 0.00 -3.87; Cu 0.00 3.40 -1.89; Cu 2.95 -1.71 -1.89; Cu -2.96 -1.71 -1.89"}, "rearranged structure": {"energy_over_the_lowest_site_eV": -1.933, "nearest_neighbours_A": "1 Al at 2.32, 1 Al at 2.34, 1 Al at 2.36, 1 Al at 2.37, 1 Al at 2.47, 1 Cu at 2.54, 1 Al at 2.54, 1 Al at 2.58", "height_over_the_clean_slab's_outermost_atom_A": -0.55, "most_displaced_atom_of_the_slab": "Al, by 1.47 Å, with its neighbours 1 Co at 2.36, 1 Cu at 2.51, 1 Al at 2.57, 1 Al at 2.73, 1 Al at 2.76 Å", "adatom's_Hirshfeld_moment_muB": 0.0, "change_in_the_work_function_eV": 0.01, "atoms_around_the_adatom_A": "Co 0.00 0.00 0.00; Al 0.61 1.26 -1.85; Al -0.84 2.09 0.62; Al 1.62 -0.95 1.43; Al -0.87 -1.24 -1.82; Al -0.72 -2.29 0.60; Cu -2.49 -0.38 0.33; Al 1.91 1.60 0.50; Al 1.88 -1.17 -1.32; Al -2.17 1.19 -1.68; Cu 3.80 -0.27 0.39; Al 1.82 -3.43 0.79; Al 3.43 1.21 -1.76; Al 0.52 -3.70 -1.64; Al -0.84 0.40 -4.00; Al -0.85 3.70 -1.74"}}, "in_the_other_searches": {"PBEsol": {"lowest site": {"place": "an hcp hollow (above an atom of the second layer)", "nearest_neighbours_A": "3 Al at 2.23", "size_of_the_adatom's_moment_muB": 0.0}}}, "clean_surface": {"work_function_eV": {"r²SCAN+rVV10": 4.12, "PBEsol": 4.08, "RPBE": 3.94}, "top_layer's_d_band_centre_from_the_Fermi_level_eV": {"r²SCAN+rVV10": {"Cu": -3.31}}}, "free_atom": {"moment_muB": {"r²SCAN+rVV10": 3.0, "PBEsol": 3.0, "RPBE": 3.0}}, "notes_on_the_results": {"doubts": ["r²SCAN+rVV10 converged on a lower minimum than the one given, which the search's last paths don't include, so it may have missed a lower site.", "The search met a structure in which the atom has gone beneath the surface, or displaced or reacted with its atoms, and which is 1.93 eV lower in r²SCAN+rVV10 and 2.22 eV lower in PBEsol. So any barriers are those of a metastable adatom, and the barrier to that structure, which wasn't calculated, may be lower.", "The methods give the adatom unlike spins at its lowest site, with 1.9 μB in r²SCAN+rVV10, 0.0 μB in PBEsol and 0.0 μB in RPBE."]}, "run_times": ["r²SCAN+rVV10 relaxation of a bulk metal in the DFT code (1 atoms): 7 s on 8 vCPUs (AMD EPYC).", "r²SCAN+rVV10 relaxation of a clean slab (64 atoms): 128 s on 16 vCPUs (AMD EPYC).", "search for sites and paths on the learned potential PET-OMat-S v1.0.0 (65 atoms): 151 s on 8 vCPUs (AMD EPYC).", "r²SCAN+rVV10 single points that steer the search in the DFT code, 6 runs (65 atoms): 13 to 24 s each on one H100.", "search for sites and paths on the learned potential PET-MAD-S v1.6.0, corrected to the DFT points so far, 9 runs (65 atoms): 392 to 1,095 s each on 8 vCPUs (AMD EPYC, Intel Xeon).", "r²SCAN+rVV10 points that settle a minimum, and its search for lower states, in the DFT code, 7 runs (65 atoms): 28 to 82 s each on one H100.", "r²SCAN+rVV10 points that settle a saddle, and its search for lower states, in the DFT code, 3 runs (65 atoms): 56 to 109 s each on one H100.", "r²SCAN+rVV10 single point of a clean slab, with the search for lower states, in the DFT code (64 atoms): 41 s on one H100.", "r²SCAN+rVV10 states of a free atom in the DFT code (1 atoms): 152 s on 8 vCPUs (AMD EPYC).", "r²SCAN+rVV10 single points for the adatom's vibrations in the DFT code, 2 runs (65 atoms): 34 to 57 s each on one H100.", "PBEsol relaxation of a bulk metal in the DFT code (1 atoms): 5 s on 8 vCPUs (AMD EPYC).", "PBEsol relaxation of a clean slab, 2 runs (64 atoms): 9 to 14 s each on one H100.", "PBEsol single point of a clean slab, with the search for lower states, in the DFT code (64 atoms): 14 s on one H100.", "PBEsol states of a free atom in the DFT code (1 atoms): 26 s on 8 vCPUs (AMD EPYC).", "PBEsol points that settle a minimum, and its search for lower states, in the DFT code, 5 runs (65 atoms): 27 to 48 s each on one H100.", "PBEsol points that settle a saddle, and its search for lower states, in the DFT code, 2 runs (65 atoms): 42 to 53 s each on one H100.", "PBEsol single points that steer the search in the DFT code, 3 runs (65 atoms): 14 to 16 s each on one H100.", "RPBE relaxation of a bulk metal in the DFT code (1 atoms): 6 s on 8 vCPUs (AMD EPYC).", "RPBE relaxation of a clean slab, 2 runs (64 atoms): 8 to 20 s each on one H100.", "RPBE single point of a clean slab, with the search for lower states, in the DFT code (64 atoms): 14 s on one H100.", "RPBE states of a free atom in the DFT code (1 atoms): 30 s on 8 vCPUs (AMD EPYC).", "RPBE points that settle a minimum, and its search for lower states, in the DFT code, 2 runs (65 atoms): 29 to 46 s each on one H100.", "RPBE points that settle a saddle, and its search for lower states, in the DFT code, 2 runs (65 atoms): 41 to 45 s each on one H100."]}